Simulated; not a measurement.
{"formula": "WB4", "space_group": "P6_3/mmc", "property": "relaxed structure and ground state", "method": {"name": "BLYP", "program": "dft", "in_general": "The crystal is relaxed with density functional theory in a plane-wave PAW code, using BLYP, a GGA functional, with spin. DFT starts from a learned potential's guess (PET-MAD or PET-OMat) where that lies near the starting structure, and from the starting structure too where the guess goes far. A few collinear magnetic orders are tried wherever a moment survives, and the relaxation keeps the starting symmetry unless such an order lowers it. All this is at 0 K, for perfectly ordered crystals, without zero-point energy, spin–orbit coupling, a Hubbard U or long-range dispersion forces.", "caveats": ["Two compounds called WB₄ have this group. This is the stoichiometric one, made under high pressure, and a model of the usual one, which is about WB₄.₂, is calculated apart."]}, "values": {"volume_Å3_per_atom": 8.56, "density_g_per_cm3": 8.81, "formation_energy_eV_per_atom": -0.168, "band_gap_eV": 0.0, "magnetic_order": "none"}, "structure": {"cell": {"a": 2.992, "c": 11.036}, "sites": [["W", "2c", "1/3", "2/3", 0.25], ["B", "4f", "1/3", "2/3", 0.0464], ["B", "4f", "1/3", "2/3", 0.6098]], "relaxed_in": "BLYP", "starting_structure": "a calculated one from the Open Quantum Materials Database", "before_relaxation": {"space_group": "P6_3/mmc", "cell": {"a": 2.951, "c": 10.999}, "sites": [["W", "2c", "1/3", "2/3", 0.25], ["B", "4f", "1/3", "2/3", 0.0454], ["B", "4f", "1/3", "2/3", 0.6109]]}}, "notes_on_the_results": {"notes": ["Relaxed WB₄: space group P6_3/mmc, 10 atoms in the primitive cell, 8.56 Å³ per atom, 8.81 g/cm³", "Neighbours: W has 8 B (2 at 2.25 and 6 at 2.32 Å) and 6 W at 2.99 Å. B1 has 7 B (1 at 1.72, 3 at 1.86 and 3 at 2.01 Å) and 1 W at 2.25 Å. B2 has 4 B (1 at 1.72 and 3 at 1.86 Å) and 3 W at 2.32 Å.", "Formation energy: −0.168 eV per atom, from bcc W (space group Im-3m) and α-rhombohedral B (space group R-3m).", "Magnetism: no moments survive from a start with parallel spins.", "Band gap (BLYP): none, so it is a metal. Its electrons could fill whole bands, but these overlap the next by at least 0.77 eV. The density of states at the Fermi level, averaged over about 0.1 eV, is 0.09 per eV per atom."]}, "run_times": {"this_calculation": ["The learned potential PET-MAD, first guess at the structure, which DFT may not use (10 atoms): 15 s on 4 vCPUs (AMD EPYC).", "BLYP single point, 4 runs (10 atoms): from 4 s (192 k-points, spin-polarised) to 7 s (1,445 k-points) on 4 vCPUs, summing to 21 s.", "BLYP relaxation (10 atoms, 676 k-points, 7 steps): 8 s on 4 vCPUs (AMD EPYC).", "BLYP single point with band energies (10 atoms, 676 k-points, bands at 216 k-points): 8 s on 4 vCPUs (Intel Xeon).", "Together these used 3.5 vCPU-minutes."]}}